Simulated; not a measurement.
{"material": "C2/m CuAl(001) on Pm-3m ScPt₃(100)", "family": "joints between two conductors", "design": {"substrate": "ScPt3", "film": "CuAl", "fit": 1}, "method": "One abrupt interface between two stoichiometric slabs in vacuum, at 0 K, with the film strained to the substrate. Indices are on the axes of each space group's standard setting. Each crystal was relaxed beforehand in r²SCAN+rVV10 in VASP. The learned potential PET-MAD ranked its faces and endings, and with D3 chose the arrangement, and but for magnetic metals and some other magnets set the film's thinning and inner displacements and each slab's far face, which DFT holds as they are. r²SCAN+rVV10 in our DFT code (PAW, 480 eV, dipole correction) relaxed up to 6 Å on each side of the interface, and the same atoms of each slab alone, for up to three pairs of endings. The values are those of the pair with the highest work of separation less the cost of its two cuts, which is the potential's less what the bare slabs gain in DFT.", "check_against_measurements": {"summary": "The works were compared with published values for 30 pairs. The 6 pairs of solid elements, whose values rest on estimated surface energies, were 0.27 J/m² off (root mean square), but the 24 of a metal on a carbide, nitride or boride, mostly measured as liquid drops and then raised by 28% (the median by which the solid metals' calculated surface energies exceed their liquids' measured surface tensions), were 1.3 J/m² too high on average, and their differences hardly beat predicting none (1.15 against 1.26 J/m²). The work functions of 41 faces, nearly all of elements, were 0.31 eV off, and 0.11 eV too low on average. Works between other compounds, and the distance, are unchecked. About a fifth of the library was added after this comparison: most of its magnets, ordered alloys and semimetals, every crystal of over 24 atoms, and those with Pr, Nd or a noble gas.", "properties": {"work of separation": {"bar": "missed, with an error in a change of 1.18 J/m², against a bar of 0.45 and 1.44 for predicting no change", "least_change_taken_as_resolved": "1.45 J/m²"}, "contact potential": {"bar": "missed, with an error in a change of 0.41 eV, against a bar of 0.30 and 0.82 for predicting no change", "least_change_taken_as_resolved": "0.45 eV"}}}, "warnings": ["Nothing tests how far the two crystals would react in time, or whether this interface could be grown. Other faces, endings or oxygen contents can give very different values."], "substrate": {"formula": "ScPt3", "space_group": "Pm-3m", "lattice_lengths_A": [3.973, 3.973, 3.973], "face": "(100)", "cells_in_the_ending": 1, "outer_planes_before_relaxing": "Pt₂, ScPt at 2.0 Å", "on_the_relaxed_bare_face": "each element's outermost atom lies at a depth of 0.0 Å for Pt and 1.9 Å for Sc", "bare_work_function_eV": 5.26}, "film": {"formula": "CuAl", "space_group": "C2/m", "lattice_lengths_A": [11.932, 4.062, 6.834], "face": "(001)", "cells_in_the_ending": 1, "outer_planes_before_relaxing": "CuAl₂, Cu₂ at 1.3 Å, Al₂ at 2.7 Å", "on_the_relaxed_bare_face": "each element's outermost atom lies at a depth of 0.0 Å for Al and 0.0 Å for Cu", "note": "The lattice lengths are the unstrained crystal's, and the bare levels the strained film's.", "bare_work_function_eV": 3.96}, "fit": "2 cells of CuAl(001) on 3 of ScPt₃(100), with [010] along [010], in 47.4 Å² and 96 atoms; the film is strained by −0.1% and −2.2% in the plane and +0.8% along its normal", "values": {"work_of_separation_J_per_m2": 5.08, "shortest_distance_across_A": 2.46, "contact_potential_eV": -1.3}, "standard_errors": {}, "definitions": {"work_of_separation_J_per_m2": "The energy to part the interface into two relaxed slabs, with the film still strained.", "shortest_distance_across_A": "The shortest distance between an atom of the substrate and one of the film.", "contact_potential_eV": "The film's work function less the substrate's, on the bare faces that join."}, "search": ["the learned potential PET-MAD, with D3's dispersion, relaxed 48 placings of 6 pairs of endings, and has a work of separation of 5.44 J/m² for this one", "ScPt₃ ends, before relaxing and in one cell of its face, in Pt₂, ScPt at 2.0 Å", "CuAl ends, before relaxing and in one cell of its face, in CuAl₂, Cu₂ at 1.3 Å, Al₂ at 2.7 Å"], "other_endings": ["in the same DFT with CuAl ending in Cu₂, Al₂ at 1.4 Å, Al at 1.7 Å, Cu₂ at 3.0 Å, which ranks 1.01 J/m² behind: contact potential −0.79 eV and work of separation 4.06 J/m², with a bare work function of 4.47 eV for CuAl and Cu–Pt nearest across (its joined cell's furthest atom, of Cu, moved 0.23 Å)", "in the same DFT with ScPt₃ ending in ScPt, Pt₂ at 2.0 Å, which ranks 1.06 J/m² behind: contact potential −0.71 eV and work of separation 3.98 J/m², with a bare work function of 4.67 eV for ScPt₃ and Al–Pt nearest across (its joined cell's furthest atom, of Al, moved 0.35 Å)"], "bonding": "shortest distance across 2.46 Å (Al–Pt, the film's atom first); contacts within 1.17 times their covalent radii and 0.7 Å of both atoms' shortest: Al–Pt 33.8 per nm² at 2.46–2.68 Å, Cu–Pt 25.3 per nm² at 2.64–3.09 Å", "structure": {"cell_A": [[3.973, 0.0, 0.0], [0.0, 11.92, 0.0], [0.0, 0.0, 40.32]], "symbols": "Sc Pt Pt Pt Sc Pt Pt Pt Sc Pt Pt Pt Sc Pt Pt Pt Sc Pt Pt Pt Sc Pt Pt Pt Sc Pt Pt Pt Sc Pt Pt Pt Sc Pt Pt Pt Cu Cu Al Al Al Cu Cu Al Cu Al Cu Cu Al Al Al Cu Cu Al Cu Al Cu Cu Al Al Al Cu Cu Al Cu Al Cu Cu Al Al Al Cu Cu Al Cu Al Cu Cu Al Al Al Cu Cu Al Cu Al Cu Cu Al Al Al Cu Cu Al Cu Al", "substrate_atoms": 36, "positions_from_the_learned_potential_A": [[0.0, 11.92, 6.57], [1.98, 1.99, 6.65], [0.0, 1.99, 8.59], [1.99, 0.0, 8.59], [3.97, 11.92, 10.59], [1.99, 1.99, 10.59], [3.97, 1.98, 12.55], [1.99, 11.92, 12.57], [0.0, 11.92, 14.53], [1.98, 2.0, 14.53], [3.97, 1.99, 16.61], [1.99, 11.92, 16.52], [0.0, 3.97, 6.57], [1.98, 5.96, 6.65], [0.0, 5.96, 8.59], [1.99, 3.97, 8.59], [3.97, 3.97, 10.59], [1.99, 5.96, 10.59], [3.97, 5.96, 12.56], [1.99, 3.97, 12.55], [3.97, 3.95, 14.52], [1.98, 5.96, 14.52], [3.97, 5.96, 16.5], [1.98, 3.98, 16.63], [0.0, 7.95, 6.57], [1.98, 9.93, 6.65], [0.0, 9.93, 8.59], [1.99, 7.95, 8.59], [3.97, 7.95, 10.59], [1.99, 9.93, 10.59], [3.97, 9.94, 12.55], [1.99, 7.95, 12.55], [3.97, 7.97, 14.52], [1.98, 9.92, 14.54], [3.97, 9.93, 16.64], [1.98, 7.94, 16.61], [1.99, 3.51, 33.75], [3.97, 1.89, 33.68], [1.99, 5.74, 32.58], [0.0, 3.88, 32.47], [1.98, 1.7, 32.13], [0.0, 5.59, 30.84], [1.99, 3.98, 30.81], [0.0, 0.37, 29.58], [1.99, 1.8, 29.54], [0.0, 3.23, 29.52], [0.0, 5.55, 28.28], [1.99, 3.95, 28.19], [1.99, 1.84, 26.97], [1.99, 5.82, 26.73], [0.0, 3.83, 26.49], [0.0, 1.73, 25.27], [1.99, 0.12, 25.17], [1.99, 2.44, 23.92], [0.0, 3.87, 23.9], [1.99, 5.3, 23.88], [0.0, 1.68, 22.61], [1.99, 0.07, 22.57], [3.97, 3.95, 21.34], [1.99, 1.9, 21.07], [1.99, 5.88, 20.88], [1.98, 3.83, 19.68], [3.97, 2.15, 19.66], [3.97, 4.18, 18.17], [1.98, 5.97, 18.38], [1.98, 1.82, 18.14], [0.0, 9.47, 33.75], [1.99, 7.85, 33.68], [3.97, 11.7, 32.58], [1.99, 9.84, 32.47], [3.97, 7.66, 32.13], [1.99, 11.55, 30.84], [0.0, 9.94, 30.81], [1.99, 6.33, 29.58], [0.0, 7.76, 29.54], [1.99, 9.19, 29.52], [1.99, 11.51, 28.28], [0.0, 9.91, 28.19], [3.97, 7.8, 26.97], [0.0, 11.78, 26.73], [1.99, 9.79, 26.49], [1.99, 7.69, 25.27], [0.0, 6.08, 25.17], [0.0, 8.4, 23.92], [1.99, 9.83, 23.9], [0.0, 11.26, 23.88], [1.99, 7.64, 22.61], [0.0, 6.03, 22.57], [1.99, 9.91, 21.34], [0.0, 7.87, 21.09], [3.97, 11.84, 20.9], [3.97, 9.79, 19.68], [1.99, 8.1, 19.67], [1.98, 10.1, 18.16], [0.0, 0.01, 18.41], [3.97, 7.75, 18.15]], "relaxed_positions_A": [[0.0, 11.92, 6.57], [1.98, 1.99, 6.65], [0.0, 1.99, 8.59], [1.99, 0.0, 8.59], [3.97, 11.92, 10.59], [1.99, 1.99, 10.59], [3.97, 1.98, 12.57], [1.99, 11.92, 12.58], [-0.0, 11.92, 14.54], [1.99, 2.0, 14.57], [3.97, 1.99, 16.63], [1.99, 11.92, 16.53], [0.0, 3.97, 6.57], [1.98, 5.96, 6.65], [0.0, 5.96, 8.59], [1.99, 3.97, 8.59], [3.97, 3.97, 10.59], [1.99, 5.96, 10.59], [3.97, 5.96, 12.57], [1.99, 3.97, 12.56], [3.97, 3.96, 14.52], [1.99, 5.96, 14.54], [3.97, 5.96, 16.5], [1.99, 3.98, 16.64], [0.0, 7.95, 6.57], [1.98, 9.93, 6.65], [0.0, 9.93, 8.59], [1.99, 7.95, 8.59], [3.97, 7.95, 10.59], [1.99, 9.93, 10.59], [3.97, 9.94, 12.58], [1.99, 7.95, 12.57], [3.97, 7.96, 14.53], [1.99, 9.93, 14.57], [3.97, 9.93, 16.66], [1.99, 7.94, 16.61], [1.99, 3.51, 33.83], [3.97, 1.89, 33.76], [1.98, 5.74, 32.67], [-0.0, 3.88, 32.55], [1.98, 1.7, 32.22], [-0.0, 5.6, 30.92], [1.99, 3.98, 30.9], [-0.0, 0.37, 29.67], [1.98, 1.8, 29.62], [-0.0, 3.23, 29.61], [-0.0, 5.56, 28.37], [1.99, 3.95, 28.27], [1.98, 1.84, 27.05], [1.99, 5.82, 26.81], [-0.0, 3.83, 26.57], [-0.0, 1.73, 25.35], [1.99, 0.13, 25.26], [1.99, 2.44, 24.01], [-0.0, 3.87, 23.98], [1.99, 5.3, 23.96], [-0.0, 1.7, 22.69], [1.99, 0.05, 22.64], [3.97, 3.95, 21.37], [1.99, 1.89, 21.12], [1.99, 5.88, 20.94], [1.99, 3.83, 19.73], [3.97, 2.14, 19.69], [3.97, 4.17, 18.2], [1.99, 5.96, 18.38], [1.99, 1.86, 18.15], [-0.0, 9.47, 33.83], [1.98, 7.85, 33.76], [3.97, 11.7, 32.67], [1.99, 9.84, 32.55], [3.97, 7.66, 32.22], [1.98, 11.56, 30.92], [-0.0, 9.94, 30.9], [1.99, 6.33, 29.67], [-0.0, 7.76, 29.62], [1.99, 9.19, 29.61], [1.99, 11.52, 28.37], [-0.0, 9.91, 28.27], [3.97, 7.81, 27.05], [-0.0, 11.78, 26.81], [1.99, 9.79, 26.57], [1.98, 7.69, 25.35], [-0.0, 6.09, 25.26], [-0.0, 8.4, 24.01], [1.99, 9.83, 23.98], [-0.0, 11.26, 23.96], [1.99, 7.66, 22.69], [-0.0, 6.01, 22.64], [1.99, 9.92, 21.35], [-0.0, 7.85, 21.13], [3.97, 11.84, 20.95], [3.97, 9.78, 19.72], [1.99, 8.08, 19.7], [1.99, 10.07, 18.18], [-0.0, 0.0, 18.42], [3.97, 7.76, 18.18]], "largest_force_eV_per_A": 0.019}, "run_times": ["structure search with the learned potential PET-MAD and D3 (96 atoms): 217 s on 16 vCPUs (AMD EPYC).", "r²SCAN+rVV10 relaxation of a slab in our DFT code, 7 runs (36 to 96 atoms): 39 to 311 s each on 16 vCPUs (AMD EPYC, Intel Xeon).", "r²SCAN+rVV10 single point of a slab in our DFT code, 7 runs (36 to 96 atoms): 24 to 437 s each on 16 vCPUs (AMD EPYC)."]}